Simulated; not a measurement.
{"material": "amorphous SiO₂/largely crystalline HfO₂ with an oxide layer of 50% Cs and 50% Te", "family": "dipole layers between amorphous silica and largely crystalline hafnia", "design": {"dopant": "Te", "codopant": "Cs", "share": 50}, "added_cations_1e14_per_cm2": {"Cs": 3.63, "Te": 3.63}, "method": "Learned potentials made this structure. NEP89 quenched the two films, and PET-MAD relaxed them, and then, with every mass set to 25 u, melted the middle of the stack at 5000 K, held it at 3200 K for 4.5 ps, cooled it to 1400 K in 9 ps and then to 100 K, and relaxed it. r²SCAN at 500 eV (PAW, Γ point, dipole correction) then relaxed it for up to 12 steps, towards 0.12 eV/Å. Atoms tagged 0 stayed where the potentials put them, and those tagged 2 moved as one body. The undoped stacks' and crystalline oxides' values were calculated beforehand in the DFT code, with the same PAW files. A threshold shift is the vacuum step of a blank, which is the same stack with a layer of HfO₂, less this stack's.", "check_against_measurements": "This method missed its check: for six elements, differences between mean shifts were 0.32 V off, where 0.25 was allowed and predicting no change gives 0.44. That supports a large change's direction, and not its size. The other quantities are unchecked. No measured shift was compared for Cs. No measured shift was compared for Te.", "limits": "There is no silicon channel, gate metal or fixed charge, and the layer was put at the interface by hand. The potentials have no explicit long-range electrostatics. PET-MAD's energies favour large dipoles more than r²SCAN's do, so it probably exaggerates differences between layers. The slab's free faces can set its gap. The melt's height is fixed by an assumed volume for each oxide, which the added thickness mostly repeats.", "note": "This is one small glass. Its step scatters from glass to glass by 0.6 to 1.2 V, depending on the layer, so only the mean of many is a prediction. A state's shares are as the DFT code divides it among the atoms, and another division would give other shares.", "zero_of_the_shifts": "The blank only adds HfO₂ to HfO₂, which should shift nothing, yet its vacuum step lies 0.26 ± 0.05 V from that of the stack with no layer, for an unknown cause. So the zero of these shifts is unsure by about that much, and those from the blank were mostly more negative than the measured ones.", "threshold_shift_of_all_cells_V": {"mean": -1.445, "standard_error": 0.093, "cells": 127, "mean_from_the_stack_with_no_layer": -1.183}, "r2SCAN": {"vacuum_step_hafnia_less_silica_eV": 0.484, "slab_gap_eV": 3.092, "highest_filled_state_shares": {"O": 0.95, "Si": 0.0, "Hf": 0.05, "Te": 0.0, "Cs": 0.0}, "lowest_empty_state_shares": {"O": 0.42, "Si": 0.0, "Hf": 0.06, "Te": 0.51, "Cs": 0.01}, "threshold_shift_V": -1.977, "largest_force_left_eV_per_angstrom": 0.506, "dopants": {"Cs": {"effective_coordination_number": 5.96, "oxygen_bond_angstrom": 3.124, "share_of_its_oxygens_on_Si": 0.38, "share_of_its_oxygens_on_Hf": 0.46}, "Te": {"effective_coordination_number": 3.05, "oxygen_bond_angstrom": 1.9, "share_of_its_oxygens_on_Si": 0.09, "share_of_its_oxygens_on_Hf": 0.55}}, "Si_O_Si_bridges": 47, "oxygens_on_one_Si": 2, "O_O_bonds": 0}, "HSE06_on_that_structure": {"vacuum_step_hafnia_less_silica_eV": 0.489, "slab_gap_eV": 4.13}, "structure_from_the_learned_potentials": {"cell_angstrom": [10.5, 10.5, 30.0], "elements": "O Si Si O O Si Si O O Si O O Si O O O O O Si O O O O O O O O O Si O O Si O O O Si Si O O O Si O O O Si O O Si O O Si Si Si O Si O O O O Si O O Si Si Si O Si Si O O O O Hf Hf O Hf Hf O O O Hf Hf O O O O O O O O O O Hf O O O Hf Hf Hf O O O O O O Hf O Hf O O O O O O O O O Hf Hf Hf O O O Hf O O O Hf O O Hf Hf Hf O O Hf O O Hf O O Hf O Hf O O Te O O Cs Cs Te Cs Te O O Te Cs O O O O", "tags": "100010111110100100110000101010101110111100001000010111000110101000100110121112112212122212122221121221112221121211222221211111121211212222111122111111111111111111", "positions_angstrom": [[10.312, 0.036, 9.901], [2.773, 7.508, 5.947], [5.548, 6.995, 6.751], [3.584, 1.217, 7.692], [2.55, 1.92, 9.874], [3.217, 6.475, 8.457], [10.39, 4.934, 10.428], [2.752, 2.751, 12.281], [4.137, 10.255, 9.916], [4.505, 9.951, 11.478], [8.233, 2.543, 9.071], [2.497, 7.604, 7.546], [2.314, 1.273, 12.962], [8.548, 8.969, 5.789], [0.393, 4.509, 6.526], [10.322, 8.849, 11.971], [6.854, 7.806, 7.263], [10.115, 5.268, 8.888], [3.863, 1.2, 9.248], [4.54, 8.333, 11.633], [9.142, 8.653, 8.359], [6.147, 5.694, 5.989], [2.276, 0.732, 5.56], [8.913, 0.657, 7.326], [1.275, 4.153, 10.624], [10.33, 0.14, 5.182], [0.842, 0.843, 12.25], [8.212, 4.478, 7.233], [10.234, 10.421, 11.54], [4.796, 1.503, 5.41], [9.117, 4.112, 11.026], [2.027, 4.667, 6.479], [3.12, 6.715, 10.024], [8.704, 0.213, 12.028], [5.197, 2.072, 9.622], [0.05, 9.358, 8.78], [5.286, 3.69, 9.416], [3.434, 0.172, 12.421], [6.036, 10.394, 11.863], [2.04, 7.615, 12.084], [6.69, 4.342, 6.69], [7.545, 0.778, 5.066], [4.416, 7.71, 5.795], [2.776, 3.269, 6.07], [7.341, 0.622, 11.252], [5.593, 3.934, 7.832], [2.401, 5.958, 5.511], [9.656, 5.201, 7.341], [9.346, 6.672, 6.73], [7.311, 2.223, 11.51], [8.824, 0.057, 5.794], [2.626, 3.281, 10.754], [0.696, 7.735, 11.202], [0.866, 8.236, 9.665], [1.202, 10.078, 5.887], [2.55, 5.073, 7.967], [4.798, 6.534, 8.111], [10.396, 6.327, 11.252], [3.9, 4.144, 10.141], [6.364, 1.635, 5.823], [6.58, 4.316, 10.2], [6.475, 1.238, 7.405], [7.842, 3.315, 10.447], [3.366, 1.736, 6.176], [7.773, 1.135, 8.388], [0.888, 9.844, 7.477], [3.473, 7.116, 11.542], [8.456, 7.984, 7.055], [6.737, 3.186, 5.578], [4.067, 5.843, 12.346], [7.44, 0.197, 9.676], [1.851, 8.677, 5.294], [6.178, 0.632, 19.577], [4.544, 2.18, 24.508], [4.433, 9.792, 19.342], [8.066, 8.287, 20.824], [2.782, 5.855, 19.516], [2.792, 1.032, 24.933], [2.805, 4.597, 21.263], [8.038, 6.944, 19.228], [2.79, 10.097, 23.405], [6.296, 10.096, 23.404], [8.026, 4.44, 19.282], [4.543, 3.433, 22.927], [1.075, 4.525, 19.334], [6.295, 8.723, 24.874], [9.793, 8.722, 24.885], [8.054, 8.685, 22.922], [7.489, 7.256, 15.249], [2.791, 6.284, 24.934], [6.264, 4.584, 21.23], [4.543, 0.708, 23.118], [9.791, 4.842, 23.41], [8.043, 5.961, 23.114], [6.294, 1.031, 24.932], [4.545, 7.027, 19.244], [9.784, 5.759, 19.496], [4.543, 7.43, 24.505], [9.917, 0.624, 19.562], [1.035, 8.684, 22.922], [8.045, 3.435, 22.925], [8.297, 9.527, 19.173], [4.483, 4.515, 19.27], [6.366, 9.826, 21.152], [1.042, 0.712, 23.116], [2.79, 4.844, 23.412], [4.542, 5.958, 23.119], [1.063, 3.215, 20.805], [6.23, 2.075, 21.022], [6.294, 3.472, 24.88], [2.766, 7.314, 21.005], [8.045, 0.711, 23.113], [0.98, 7.041, 19.208], [9.789, 7.244, 21.044], [1.042, 3.433, 22.929], [2.789, 8.724, 24.873], [6.293, 6.283, 24.932], [8.045, 2.178, 24.507], [6.293, 4.845, 23.409], [4.523, 3.234, 20.8], [4.544, 8.683, 22.922], [1.135, 9.8, 19.32], [1.276, 5.156, 15.099], [2.778, 0.576, 19.79], [8.03, 1.57, 19.367], [2.588, 5.832, 17.402], [3.567, 7.153, 14.729], [8.044, 7.43, 24.505], [1.143, 1.779, 19.197], [9.789, 3.47, 24.883], [1.013, 8.387, 20.773], [4.541, 8.371, 20.782], [1.04, 7.431, 24.506], [4.468, 1.756, 19.216], [9.79, 6.279, 24.934], [9.793, 10.092, 23.407], [9.793, 1.027, 24.934], [1.04, 5.959, 23.118], [6.272, 5.801, 19.494], [9.787, 4.565, 21.24], [9.85, 2.065, 20.998], [8.039, 3.131, 20.78], [2.793, 3.473, 24.884], [1.042, 2.178, 24.511], [6.143, 5.818, 17.364], [6.565, 0.049, 17.46], [8.164, 9.586, 17.262], [6.298, 7.271, 21.027], [2.218, 1.373, 14.512], [3.221, 2.98, 16.844], [10.136, 2.577, 15.3], [7.16, 5.557, 15.842], [3.976, 9.17, 16.504], [3.726, 5.424, 14.255], [10.012, 5.584, 17.332], [2.78, 9.812, 21.334], [1.018, 6.391, 16.486], [7.412, 7.212, 12.293], [9.778, 9.835, 21.209], [2.798, 2.054, 21.147], [5.666, 5.101, 14.599], [9.524, 0.37, 17.342]]}, "structure_after_r2SCAN": {"cell_angstrom": [10.5, 10.5, 30.0], "elements": "O Si Si O O Si Si O O Si O O Si O O O O O Si O O O O O O O O O Si O O Si O O O Si Si O O O Si O O O Si O O Si O O Si Si Si O Si O O O O Si O O Si Si Si O Si Si O O O O Hf Hf O Hf Hf O O O Hf Hf O O O O O O O O O O Hf O O O Hf Hf Hf O O O O O O Hf O Hf O O O O O O O O O Hf Hf Hf O O O Hf O O O Hf O O Hf Hf Hf O O Hf O O Hf O O Hf O Hf O O Te O O Cs Cs Te Cs Te O O Te Cs O O O O", "tags": "100010111110100100110000101010101110111100001000010111000110101000100110121112112212122212122221121221112221121211222221211111121211212222111122111111111111111111", "positions_angstrom": [[10.319, 0.052, 9.88], [2.773, 7.508, 5.947], [5.548, 6.995, 6.751], [3.584, 1.217, 7.692], [2.524, 1.979, 9.834], [3.217, 6.475, 8.457], [10.37, 4.955, 10.442], [2.781, 2.775, 12.248], [4.098, 10.272, 9.915], [4.476, 9.947, 11.477], [8.228, 2.543, 9.064], [2.497, 7.604, 7.546], [2.332, 1.319, 12.964], [8.548, 8.969, 5.789], [0.393, 4.509, 6.526], [10.294, 8.885, 11.952], [6.854, 7.806, 7.263], [10.115, 5.268, 8.888], [3.834, 1.222, 9.257], [4.488, 8.329, 11.628], [9.142, 8.653, 8.359], [6.147, 5.694, 5.989], [2.276, 0.732, 5.56], [8.913, 0.657, 7.326], [1.265, 4.202, 10.639], [10.33, 0.14, 5.182], [0.876, 0.861, 12.222], [8.212, 4.478, 7.233], [10.245, 10.46, 11.532], [4.796, 1.503, 5.41], [9.102, 4.113, 11.016], [2.027, 4.667, 6.479], [3.099, 6.743, 10.013], [8.71, 0.262, 11.989], [5.174, 2.086, 9.624], [0.05, 9.358, 8.78], [5.272, 3.7, 9.417], [3.443, 0.203, 12.421], [6.03, 10.367, 11.832], [1.995, 7.628, 12.091], [6.69, 4.342, 6.69], [7.545, 0.778, 5.066], [4.416, 7.71, 5.795], [2.776, 3.269, 6.07], [7.327, 0.623, 11.239], [5.593, 3.934, 7.832], [2.401, 5.958, 5.511], [9.656, 5.201, 7.341], [9.346, 6.672, 6.73], [7.258, 2.226, 11.48], [8.824, 0.057, 5.794], [2.616, 3.324, 10.746], [0.662, 7.756, 11.208], [0.85, 8.233, 9.66], [1.202, 10.078, 5.887], [2.55, 5.073, 7.967], [4.798, 6.534, 8.111], [10.345, 6.355, 11.246], [3.887, 4.177, 10.106], [6.364, 1.635, 5.823], [6.575, 4.324, 10.179], [6.475, 1.238, 7.405], [7.829, 3.318, 10.442], [3.366, 1.736, 6.176], [7.773, 1.135, 8.388], [0.888, 9.844, 7.477], [3.421, 7.098, 11.56], [8.456, 7.984, 7.055], [6.737, 3.186, 5.578], [3.935, 5.776, 12.313], [7.428, 0.194, 9.659], [1.851, 8.677, 5.294], [6.891, 0.21, 19.566], [5.239, 1.74, 24.473], [5.16, 9.374, 19.336], [8.736, 7.87, 20.792], [3.505, 5.4, 19.478], [3.488, 0.591, 24.897], [3.494, 4.156, 21.207], [8.71, 6.536, 19.203], [3.486, 9.657, 23.369], [6.991, 9.656, 23.368], [8.77, 4.017, 19.234], [5.238, 2.992, 22.891], [1.735, 4.138, 19.291], [6.991, 8.283, 24.838], [10.489, 8.282, 24.849], [8.749, 8.244, 22.886], [7.873, 7.055, 15.325], [3.486, 5.844, 24.898], [6.971, 4.141, 21.168], [5.239, 0.268, 23.082], [10.486, 4.402, 23.374], [8.738, 5.52, 23.078], [6.989, 0.591, 24.896], [5.249, 6.596, 19.22], [10.438, 5.348, 19.481], [5.238, 6.99, 24.47], [10.614, 0.208, 19.573], [1.73, 8.244, 22.886], [8.741, 2.994, 22.889], [8.85, 9.138, 19.12], [5.163, 4.08, 19.223], [7.073, 9.388, 21.134], [1.737, 0.271, 23.08], [3.485, 4.403, 23.376], [5.237, 5.518, 23.083], [1.753, 2.801, 20.772], [6.919, 1.635, 20.999], [6.99, 3.032, 24.844], [3.443, 6.862, 20.941], [8.74, 0.271, 23.078], [1.707, 6.67, 19.069], [10.51, 6.823, 20.961], [1.737, 2.993, 22.894], [3.484, 8.283, 24.838], [6.988, 5.842, 24.896], [8.74, 1.738, 24.471], [6.988, 4.404, 23.373], [5.216, 2.791, 20.762], [5.239, 8.243, 22.886], [1.828, 9.392, 19.292], [1.834, 5.424, 15.07], [3.48, 0.169, 19.744], [8.742, 1.172, 19.373], [3.257, 5.482, 17.313], [3.945, 7.185, 14.599], [8.74, 6.99, 24.469], [1.821, 1.377, 19.18], [10.484, 3.03, 24.847], [1.725, 7.98, 20.736], [5.236, 7.94, 20.766], [1.735, 6.991, 24.47], [5.169, 1.341, 19.171], [10.485, 5.838, 24.898], [10.488, 9.652, 23.371], [10.488, 0.587, 24.899], [1.736, 5.519, 23.082], [6.978, 5.373, 19.46], [10.476, 4.136, 21.208], [10.557, 1.636, 21.006], [8.744, 2.713, 20.762], [3.488, 3.033, 24.849], [1.737, 1.737, 24.476], [6.811, 5.315, 17.341], [7.288, -0.178, 17.388], [8.842, 9.294, 17.215], [6.988, 6.834, 21.006], [2.293, 1.464, 14.504], [4.766, 2.607, 16.524], [11.056, 2.641, 16.333], [7.594, 5.278, 15.676], [5.12, 8.167, 16.753], [3.792, 5.423, 14.32], [10.684, 5.41, 17.315], [3.472, 9.373, 21.28], [1.686, 6.386, 16.773], [7.3, 7.197, 12.438], [10.459, 9.387, 21.161], [3.492, 1.615, 21.108], [5.973, 5.023, 14.685], [10.264, -0.031, 17.392]]}, "run_times": ["melt and quench of 2 cells with the learned potential PET-MAD, 64 runs (162 atoms): 2,031 to 5,428 s each on 4 vCPUs (AMD EPYC, Intel Xeon).", "r²SCAN relaxation, 127 runs (162 atoms): 138 to 1,164 s each on 16 vCPUs (AMD EPYC, Intel Xeon).", "HSE06 single point, 4 runs (162 atoms): 661 to 1,314 s each on 16 vCPUs (AMD EPYC, Intel Xeon)."]}